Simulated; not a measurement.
{"formula": "BaSr7Ti8O24", "space_group": "Pm-3m", "property": "band gap", "method": {"name": "HSE06, without phonons or spin–orbit coupling, but for the values that name the coupling", "program": "dft", "known_error": "In our tests on 25 oxides of early transition metals to which it gave 2 to 4 eV, HSE06 missed the measured gap, mostly an edge of absorption, by 0.4 eV on average, and was usually too wide."}, "notes": ["Whether the gap is direct is left open, since the calculated cell is nearly 8 copies of a smaller one, whose bands it folds together."], "values": {"band_gap_eV": 3.32, "gap_type": null, "least_direct_gap_eV": null, "band_gap_with_spin_orbit_eV": 3.3}, "structure": {"cell": {"a": 7.836}, "sites": [["Ba", "1a", 0, 0, 0], ["Sr", "1b", 0.5, 0.5, 0.5], ["Sr", "3c", 0, 0.5, 0.5], ["Sr", "3d", 0.5, 0, 0], ["Ti", "8g", 0.2513, 0.2513, 0.2513], ["O", "12i", 0, 0.2532, 0.2532], ["O", "12j", 0.5, 0.2513, 0.2513]], "relaxed_in": "r²SCAN", "starting_structure": "a calculated one from the Materials Project"}, "ground_state": {"method": "r²SCAN", "program": "dft", "energy_above_hull_meV_per_atom": 3, "band_gap_eV": 2.25, "magnetic_order": "none"}, "notes_on_the_results": {"notes": ["The gap with spin–orbit coupling is HSE06's, less the 0.02 eV that the coupling takes from the gap in r²SCAN on this structure."]}, "run_times": {"this_property": ["HSE06 single point with band energies (40 atoms, 3×3×3 k-mesh, bands at 2 k-points): 51 s on 16 vCPUs (AMD EPYC).", "r²SCAN+SOC single point with band energies (40 atoms, 3×3×3 k-mesh, with a search for the band edges over many further k-points): 25 s on 16 vCPUs (AMD EPYC).", "Together these used 20 vCPU-minutes.", "Of these, the runs added for a study of the band edges with spin–orbit coupling (methods run: r²SCAN+SOC) used 6.7 vCPU-minutes.", "A calculation may also rest on runs that weren't added for it."]}}